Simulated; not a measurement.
{"formula": "Cs3Bi2NpS6", "space_group": "C2/m", "property": "magnetic ground state among collinear orders", "method": {"name": "r²SCAN+rVV10", "program": "dft", "known_error": "On compounds of Ce, Yb and the actinides in our tests, it told rightly whether a magnet has a net moment or is an antiferromagnet in 29 of 41, and gave moments to 30 of 43 that have no magnetic order."}, "notes": ["The moments are spins alone, and a site's is that within a sphere whose radius is about 0.4 of its atom's shortest bond.", "The values with spin–orbit coupling rest on a further run, with no atom moved and the spins started along c. All the others leave it out. A small change in an actinide's spin doesn't show that the coupling matters little.", "A partly filled 5f shell has several states in r²SCAN, and a calculation can end in one that is up to 0.1 eV per atom above the lowest, with another gap and another ranking of the magnetic orders.", "The moments on neptunium are the spins alone, without the orbital moment, which opposes the spin and is usually as large or larger. The real moments on neptunium, and their order, may be quite different, or they may vanish.", "r²SCAN puts the filled 5f levels of neptunium too high and the empty ones too low, so the real gap may be much wider than r²SCAN's.", "The ground state's two gaps alone don't show whether spin–orbit coupling has inverted the bands.", "With spin–orbit coupling a gap in r²SCAN+rVV10 is usually too narrow, unless the bands are inverted, so it needn't be nearer the real one than the gap without.", "The nearest spins form triangles, whose three spins can't all be opposed. So a non-collinear order, which this search leaves out, may be lower."], "caution": "Some of these results are doubtful; see the notes after them.", "values": {"magnetic_order": "antiferromagnetic", "kind_of_order_is_decided_in_this_method": true, "net_moment_μB_per_formula_unit": 0.0, "site_moments_μB": {"Np": [3.66, -3.66]}, "with_spin_orbit": {"sizes_of_spin_moments_μB": {"Np": 3.5}}, "without_it_on_the_same_k_points": {"sizes_of_spin_moments_μB": {"Np": 3.66}}}, "structure": {"cell": {"a": 7.223, "b": 12.509, "c": 8.389, "beta": 106.67}, "sites": [["Cs", "2a", 0, 0, 0], ["Cs", "4g", 0, 0.3324, 0], ["Bi", "4h", 0, 0.1665, 0.5], ["Np", "2d", 0, 0.5, 0.5], ["S", "4i", 0.2316, 0, 0.6902], ["S", "8j", 0.2292, 0.3342, 0.6899]], "relaxed_in": "r²SCAN+rVV10", "starting_structure": "a calculated one from the Alexandria database"}, "ground_state": {"method": "r²SCAN+rVV10", "program": "dft", "energy_above_hull_meV_per_atom": 0}, "notes_on_the_results": {"notes": ["By their coarse meshes of k-points, the list's energies can be several meV off.", "Spins are opposed in 2/3 of the Np–Np pairs at 7.22 Å and in all at 8.39 Å. With its spins parallel, the net moment is 4.00 μB per formula unit, which counts the spin outside the spheres too.", "This is the lowest state found from six collinear starts. The list's distances and energies, per Np, are from rougher runs with fewer k-points, on the structure relaxed from parallel spins. With the full k-points, and relaxed only where that promised a gain, this state lies 1.1 meV per Np below parallel spins. Relaxing this order promised next to no gain, so its structure is the one to which the parallel start relaxed."]}}